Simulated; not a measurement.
{"formula": "Sr2TaN3", "space_group": "C2/c", "property": "point defect", "of": {"defect": "V on Ta's site"}, "method": {"name": "HSE06 supercell at one k-point, with the atoms held where r²SCAN left them after a search in PBEsol, and corrected for its size", "program": "VASP 6.6.1, with our DFT code for the band gap and the permittivities, and pydefect 0.10.1 for the correction", "known_error": "Twelve levels of V to Ni in five semiconductors, none an oxide or halide, lay 0.2 eV too near the valence band on average and up to 0.75; it binds localised holes less deeply than our study in r²SCAN, by up to 2 eV in the widest gaps."}, "notes": ["Charges from +4 to −4 were calculated, in a supercell of 72 atoms whose images lie 10.6 Å apart. There, at one mean-value k-point, away from Γ, VASP relaxed 45 defect structures with PBEsol, and then, with r²SCAN, the best at each charge that the defect held. A relaxation stops, often at its first step in the second functional, once it is predicted to gain under 4 meV more in the first or 8 meV in the second, and that gain is counted. One that runs out of steps may have up to 50 meV left. The size correction (after Kumagai and Oba) uses a static permittivity of 12.4 to 15.8 by axis.", "An electron that might trap itself beside it wasn't sought. This V has no valence electron left to give once the defect's charge is 0, so at +4 the further holes are on the host's atoms. Only the nearest neighbours are listed, so longer bonds may be left out.", "The remaining notes are on the crystal's structure and ground state.", "The gap in r²SCAN is typically 20 to 30% too narrow, by our tests."], "caution": "Some of these results are doubtful; see the notes after them.", "values": {"host_band_gap_eV": 3.51, "stable_charges": null, "transition_levels": [{"charges": "+4/+3", "above_valence_band_eV": 0.07, "below_conduction_band_eV": 3.45}, {"charges": "+3/0", "above_valence_band_eV": 0.17, "below_conduction_band_eV": 3.34}, {"charges": "0/-1", "above_valence_band_eV": 2.86, "below_conduction_band_eV": 0.65}, {"charges": "-1/-3", "above_valence_band_eV": null, "below_conduction_band_eV": null}]}, "structure": {"cell": {"a": 6.014, "b": 11.276, "c": 12.593, "beta": 92.23}, "sites": [["Sr", "8f", 0.2309, 0.116, 0.4234], ["Sr", "8f", 0.2445, 0.2013, 0.8594], ["Ta", "8f", 0.2347, 0.4982, 0.3364], ["N", "4e", 0, 0.5822, 0.25], ["N", "4e", 0, 0.9999, 0.25], ["N", "8f", 0.1714, 0.3373, 0.3745], ["N", "8f", 0.2117, 0.0934, 0.0411]], "relaxed_in": "r²SCAN", "starting_structure": "a measured one from the Crystallography Open Database"}, "ground_state": {"method": "r²SCAN", "program": "our DFT code", "energy_above_hull_meV_per_atom": 0, "magnetic_order": "none"}, "notes_on_the_results": {"notes": ["VASP then ran HSE06 on ten of the defect's structures and on the perfect cell, with the atoms held. Those are the states that were stable in r²SCAN or might become so, with any other spin that lay lowest in PBEsol but that neither of the two could hold, and the hybrid hasn't tested any other charge. The valence-band top is the perfect cell's highest level, moved by r²SCAN's step from its k-point to the true top, and the gap of 3.5 eV is HSE06's by our DFT code. These values leave out spin–orbit coupling, which hardly changes the ground state's gap.", "At a charge of −2 it was run only without spin, between two states that have spin. So a lower state there may have been missed, and the level that skips it isn't settled.", "As the Fermi level rises through the gap, the defect's charge seems to go from +4 to +3, then 0, then −1, then −3. (+4/+3) lies 0.07 eV above the valence-band top and 3.45 eV below the conduction-band bottom. (+3/0) lies 0.17 eV above the valence-band top and 3.34 eV below the conduction-band bottom. It takes more than one electron at once (negative U), and there the charge +2 lies 1.02 eV higher and +1 lies 0.09 eV higher. (0/−1) lies 2.86 eV above the valence-band top and 0.65 eV below the conduction-band bottom. (−1/−3) isn't settled, and came out 3.48 eV above the valence-band top and 0.03 eV below the conduction-band bottom. It takes more than one electron at once (negative U), and there the charge −2 lies 0.71 eV higher.", "Counting from the valence-band top, the study from r²SCAN's energies, in the same gap, has (+4/+1) at 0.01 eV; (+1/0) at 0.19 eV; (0/−1) at 3.04 eV. That study's energy at a charge of +1 isn't plain r²SCAN's, whose self-interaction tends to spread a carrier. The trapped hole's energy is taken from its orbital, as calculated in the same structure without that carrier.", "At a charge of 0, it has 4 N at 1.76 to 1.89 Å, where Ta had 4 N at 1.90 to 1.99 Å. At a charge of −1, with one unpaired electron and 78% of the atoms' spin on one V, it has 4 N at 1.81 to 1.97 Å, where Ta had 4 N at 1.90 to 1.99 Å. At a charge of −3, with one unpaired electron and 79% of the atoms' spin on one V, it has 4 N at 1.80 to 1.97 Å, where Ta had 4 N at 1.90 to 1.99 Å. At a charge of +3, with one unpaired electron and 86% of the atoms' spin on two N, it has 5 N at 1.83 to 2.13 Å, where Ta had 4 N at 1.90 to 1.99 Å, and lies 0.5 Å off the site, and 2 N atoms have moved 1.8 to 2.0 Å off their sites, and two N have formed a bond of 1.32 Å. At a charge of +4, it has 5 N at 1.77 to 1.99 Å, where Ta had 4 N at 1.90 to 1.99 Å, and lies 0.6 Å off the site, and one N atom has moved 1.6 Å towards the defect's site, and two N have formed a bond of 1.26 Å.", "At a charge of +4, HSE06 leaves a force of 1.7 eV/Å, net of any in the perfect cell, on an atom, so that state might gain up to some tenths of an eV by relaxing.", "Where V has a partly filled d or f shell, its levels are less sure, since its structures and spins come from semilocal functionals, and a hybrid too can misplace such a shell. That near the valence-band top, and at so high a charge, (+4/+3) and (+3/0) may not lie in the gap at all, given the error of the correction for the cell's size. That near the conduction-band bottom, and at so high a charge, (−1/−3) may not lie in the gap at all, given the error of the correction for the cell's size.", "HSE06 often makes so wide a gap too narrow, by a few tenths of an eV or, in the widest, by over 2 eV, so levels may lie further from one edge or both than is given, and one just inside the true gap may be missed.", "The remaining notes are on the crystal's structure and ground state.", "An estimate puts this formula's other structure higher. It rests on a stored DFT result in our DFT code's r²SCAN+rVV10, shifted by a fit to the scale of our DFT code's r²SCAN. Only the shift depends on a structure that a learned potential relaxed."]}, "run_times": {"this_property": ["Our DFT code, r²SCAN single point (24 atoms, 24 k-points): 18 s on 4 vCPUs (AMD EPYC).", "Our DFT code, HSE06 single point with band energies (24 atoms, 24 k-points, bands at 6 k-points): 3.8 min on 16 vCPUs (AMD EPYC).", "Our DFT code, r²SCAN single point with band energies (24 atoms, 50 k-points, bands at 4 k-points): 10 s on 16 vCPUs (AMD EPYC).", "Our DFT code, r²SCAN DFPT Γ-point phonons, permittivity and Born charges with their ground state (24 atoms, 40 k-points, further k-points of its own for the field's response): 67 s on 16 vCPUs (AMD EPYC).", "pydefect, finite-size charge corrections, 64 runs: 2 to 4 s each on 4 vCPUs, summing to 2.8 min.", "Its runs, timed or not, include those on the perfect crystal, and the semilocal search for the defect's structures."]}}